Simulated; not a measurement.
{"formula": "Cu2ZnGeS4", "space_group": "Pmn2_1", "property": "large polarons", "method": {"name": "r²SCAN, by Fröhlich's model and Feynman's solution of it, from the band masses, the Born charges and the vibrations at Γ", "program": "dft", "known_error": "In our tests on six simple semiconductors and halides, the electrons' coupling lay within 20% of the value that follows from measurements in five (listed by Devreese, arXiv:cond-mat/0004497) and was half of it in CuCl (whose measured phonon we took from memory), and holes, edges of d or f bands and compounds of Pb, Bi or Po weren't tested."}, "notes": ["Masses are in electron masses, at the polar phonons' energy from each band edge, and α is the Fröhlich coupling. The model leaves out short-range forces, which can trap a carrier whatever its α.", "The remaining notes are on the crystal's structure and ground state.", "A real form can lie above another if it is made at high pressure or temperature. DFT can also misrank two forms, as r²SCAN puts rutile above anatase, and hcp Co above bcc.", "r²SCAN puts Cu's and Ag's filled d levels too high, so such a compound's gap is typically 0.6 to 1.1 eV too narrow, and can close."], "caution": "Some of these results are doubtful; see the notes after them.", "values": {"electron_frohlich_coupling": 0.239, "electron_polaron_binding_meV": 8.8, "electron_polaron_mass_m_e": 0.21, "hole_frohlich_coupling": 0.477, "hole_polaron_binding_meV": 18, "hole_polaron_mass_m_e": 0.86, "mean_longitudinal_polar_phonon_meV": 37}, "structure": {"cell": {"a": 7.414, "b": 6.48, "c": 6.171}, "sites": [["Cu", "4b", 0.2493, 0.1699, 0], ["Zn", "2a", 0, 0.3437, 0.4921], ["Ge", "2a", 0, 0.6671, 0.9923], ["S", "2a", 0, 0.3409, 0.872], ["S", "2a", 0, 0.6781, 0.3569], ["S", "4b", 0.244, 0.8378, 0.8684]], "relaxed_in": "r²SCAN", "starting_structure": "a calculated one from the Materials Project"}, "ground_state": {"method": "r²SCAN", "program": "dft", "energy_above_hull_meV_per_atom": 6, "magnetic_order": "none"}, "notes_on_the_results": {"notes": ["ε∞ is 7.72 and ε₀ is 9.80, and 1/ε∞ − 1/ε₀, as a mean over directions, is 0.0276. The longitudinal polar modes that screen most lie between 21 and 49 meV.", "Electrons, at Γ: the conductivity mass is 0.21, and α uses ⟨√m⟩² = 0.20. Summed over the polar modes, α is 0.24, and with a mean phonon of 37 meV the length √(ħ/2mω) is 22.9 Å. The polaron is bound by 8.8 meV, and its mass is 0.21.", "Holes, at Γ: the conductivity mass is 0.76, and α uses ⟨√m⟩² = 0.88. Summed over the polar modes, α is 0.48, and with a mean phonon of 38 meV the length √(ħ/2mω) is 10.7 Å. The polaron is bound by 18.0 meV, and its mass is 0.86. With the band's anisotropy, the coupling adds to the polaron's mass, to first order, as α = 0.72 would in a round band. By direction and band, the masses run from about 0.22 to 2.2 or more, so one mass stands for them only roughly.", "Each band within 0.12 eV of an edge is calculated out to 0.4 Å⁻¹ from it, and interpolated smoothly between the calculated directions. The conductivity mass is from the carriers' mean squared speed in those bands, by Boltzmann's weights. Their kT is set to two fifths of the phonons' energy, so that a parabolic band's current would be carried at that energy.", "For the coupling and the range of masses, a band is taken as a parabola in each direction, which understates α and the polaron's mass where it flattens further out. Where it doesn't reach the phonons' energy, the parabola is fitted where it comes nearest to that, and is rough. In the coupling, a split-off band counts by its Boltzmann factor at 300 K, or is left out if it's over 0.04 eV away and flat in some direction. A polaron's mass is the conductivity mass times the factor that Feynman's whole solution gives for the ellipsoid that best fits its band.", "With so narrow a calculated gap, ε∞ and a light band's mass can be far off, and the polarons' values with them.", "The remaining notes are on the crystal's structure and ground state.", "The crystal lies 6 meV per atom above another structure of this formula, one from our own calculations in space group I-4."]}, "run_times": {"this_property": ["r²SCAN DFPT Γ-point phonons, permittivity and Born charges with their ground state (16 atoms, 96 k-points, 1,440-point k-mesh for the field's response in a reduced basis): 15 min on 16 vCPUs (AMD EPYC).", "r²SCAN single point with band energies (16 atoms, 96 k-points, bands at 56 k-points): 35 s on 16 vCPUs (AMD EPYC).", "Together these used 4.1 vCPU-hours."]}}